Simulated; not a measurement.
{"formula": "Ni5HfO4(BO3)2", "space_group": "Pnma", "property": "orbital make-up of the electronic states", "method": {"name": "r²SCAN+U (U = 2.4 eV on Ni), with Löwdin's projections of the states", "program": "our DFT code", "known_error": "In our tests on eleven compounds of Cr to Ni, VASP's U, which acts on other orbitals than our DFT code's, gave the d states 1 to 9 points more of the valence edge, in one made the lowest empty state another band's, and moved the d states' centre up by up to 0.4 eV and the anion's p down by up to 0.6 in the five where those were compared, while another choice of orbitals often changes a share by 10 to 60% of itself."}, "notes": ["Our DFT code projects the states on free atoms' orbitals, made orthogonal by Löwdin's method, and our own script averages over energy, so counts and shares are approximate.", "A shell's centre is the mean energy of the middle 80% of its filled states, over all its element's atoms, and its marks are the means around their 10% and 90% points. Its count includes its share of the bonds, so a formally empty shell has one too.", "What a shell has below the lowest energy that is counted, as in the 2s bands of N, O and F, is left out, so its count can be short.", "Energies are from the valence-band top, and states are counted down to −12 eV. A shell may have gaps between its marks, so its centre is a mean and needn't be a level. Weight in a distant band can pull a mark far out, and the centre too.", "The U lowers the filled states of the shell that it acts on and raises the empty ones, so these figures depend on its size.", "The shares of the highest filled and the lowest empty state are means over any states that are degenerate with them. Those within 0.3 eV can differ, since a flatter band nearby can outweigh that state.", "The rest of the states lies in shells that aren't named, such as most elements' outer s, or in no orbital, as between the atoms. Most metals' empty p shells aren't projected on, so their neighbours' counts and shares take in part of that weight.", "These states are calculated without spin–orbit coupling, which would split Hf 5d.", "The remaining notes are on the crystal's structure and ground state.", "In our tests on oxides of divalent Mn or Ni, the gap in r²SCAN with a U was mostly too narrow, by up to 1.8 eV.", "r²SCAN+U can choose the wrong magnetic order, or give one to a crystal that really has none."], "structure": {"cell": {"a": 9.326, "b": 6.115, "c": 12.332}, "sites": [["Ni", "4a", 0, 0, 0], ["Ni", "4c", 0.0068, 0.25, 0.4977], ["Ni", "4c", 0.2619, 0.25, 0.386], ["Ni", "8d", 0.0009, 0.5056, 0.7169], ["Hf", "4c", 0.2397, 0.25, 0.8833], ["B", "4c", 0.2274, 0.25, 0.1439], ["B", "4c", 0.2772, 0.25, 0.6352], ["O", "4c", 0.1298, 0.25, 0.6401], ["O", "4c", 0.1517, 0.25, 0.2392], ["O", "4c", 0.1533, 0.25, 0.0451], ["O", "4c", 0.3521, 0.25, 0.7335], ["O", "4c", 0.3534, 0.25, 0.5399], ["O", "4c", 0.3752, 0.25, 0.1428], ["O", "8d", 0.1019, 0.4984, 0.8559], ["O", "8d", 0.1116, 0.5054, 0.4239]], "relaxed_in": "r²SCAN+U (U = 2.4 eV on Ni)", "starting_structure": "a measured one from the Crystallography Open Database"}, "values": {"filled_shells": {"Ni 3d": {"electrons_per_atom": 8.2, "centre_eV": -2.79, "lower_mark_eV": -5.4, "upper_mark_eV": -1.1}, "Hf 5d": {"electrons_per_atom": 1.7, "centre_eV": -4.4, "lower_mark_eV": -6.9, "upper_mark_eV": -1.6}, "B 2p": {"electrons_per_atom": 1.0, "centre_eV": -5.57, "lower_mark_eV": -6.9, "upper_mark_eV": -2.7}, "O 2p": {"electrons_per_atom": 5.1, "centre_eV": -3.63, "lower_mark_eV": -6.8, "upper_mark_eV": -0.9}}, "shares_within_0.3_eV_of_the_valence_band_top_percent": {"O 2p": 65, "Ni 3d": 31, "Hf 5d": 1, "the rest": 3}, "shares_within_0.3_eV_of_the_conduction_band_bottom_percent": {"Ni 3d": 84, "O 2p": 8, "B 2p": 4, "Hf 5d": 1, "the rest": 3}, "shares_of_the_highest_filled_state_percent": {"O 2p": 65, "Ni 3d": 32, "the rest": 2}, "shares_of_the_lowest_empty_state_percent": {"Ni 3d": 84, "O 2p": 6, "B 2p": 5, "the rest": 4}}, "ground_state": {"method": "r²SCAN+U", "program": "our DFT code", "energy_above_hull_meV_per_atom": 0, "magnetic_order": "antiferromagnetic"}, "run_times": {"this_property": ["Our DFT code, r²SCAN+U single point with density of states (72 atoms, 36 k-points, 270-point k-mesh for the density of states, spin-polarised): 14 min on 16 vCPUs (AMD EPYC)."]}}